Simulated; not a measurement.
{"formula": "Fe3Ru", "space_group": "Pmmn", "property": "Mössbauer parameters", "of": {"nucleus": "99Ru"}, "method": {"name": "r²SCAN", "program": "dft", "known_error": "In our tests its isomer shifts missed 11 measured ones by 0.06 mm/s on average, of a range of 1.9."}, "notes": ["The parameters are for atoms at rest. Velocities are for the γ ray of 89.4 keV. The coupling is eQVzz, for the excited level's tabulated quadrupole moment Q of +231 mb (Stone, IAEA, INDC(NDS)-0833, 2021).", "The hyperfine field rests on the calculated magnetic order, leaves out its orbital and dipolar parts, which can be as large, and isn't given as a value. In our tests on two oxides, with parallel spins, it was 0.9 and 2.9 times the measured one.", "The isomer shift is against Ru metal, from the density at the nucleus by a straight line that is fitted to the measured shifts of 11 sites. Four of those are complex ions, which we calculated in salts of our own choice. We haven't compared this nucleus's calculated couplings with measured ones.", "The gradients are those of the magnetic state, whose order, uneven filling of the orbitals or slight distortion can give a site a gradient or an asymmetry that the structure's symmetry forbids.", "The remaining notes are on the crystal's structure and ground state.", "r²SCAN puts the magnetic metals Cr, Fe and Co too low in energy beside many of their compounds, so one that has been made can seem unstable, most of all where that element is among its competing phases.", "r²SCAN can give a metal moments that are too large, or that the real one lacks, and can choose the wrong order."], "structure": {"origin_choice": 2, "cell": {"a": 4.276, "b": 5.005, "c": 4.665}, "sites": [["Fe", "2a", 0.25, 0.25, 0.163], ["Fe", "4e", 0.25, 0.0082, 0.6418], ["Ru", "2b", 0.25, 0.75, 0.1227]], "relaxed_in": "r²SCAN", "starting_structure": "a calculated one from the Alexandria database"}, "values": {"sites": {"Ru": {"isomer_shift_mm_per_s": -0.05, "quadrupole_coupling_mm_per_s": -0.19, "Vzz_1e21_V_per_m2": -2.4, "asymmetry": 0.47, "Vzz_axis": "along a", "contact_hyperfine_field_T": null}}}, "ground_state": {"method": "r²SCAN", "program": "dft", "energy_above_hull_meV_per_atom": 150, "magnetic_order": "antiferromagnetic"}, "notes_on_the_results": {"notes": ["At Ru the calculation gives a contact hyperfine field of size 7.6 T.", "By Löwdin's projections, Ru's d orbitals hold 7.56 electrons, and dxy + dx²−y² − (dxz + dyz)/2 − dz² is −0.09, with z along the axis of Vzz. These counts move charge from anions to cations, so they compare only between sites with like neighbours, and to about 0.03 electron. A positive imbalance makes Vzz more positive, but uneven p orbitals, which aren't counted, often outweigh it."]}, "run_times": {"this_property": ["r²SCAN single point with electric field gradients, 2 runs (16 atoms, spin-polarised): 22 s (448 k-points) and 49 s (900 k-points) on 16 vCPUs (AMD EPYC).", "r²SCAN single point (16 atoms, 448 k-points, spin-polarised): 37 s on 16 vCPUs (AMD EPYC).", "Together these used 29 vCPU-minutes."]}}